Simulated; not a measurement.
{"formula": "C9H15NO8", "space_group": "P2_1", "property": "relaxed structure and formation energy", "method": {"name": "r²SCAN+rVV10", "program": "dft", "known_error": "On molecular and organic crystals with hydrogen in our tests, none with a Hubbard U, it put 14 formation energies 0.1 eV per atom below their measured enthalpies, and made volumes 5% too small, on average. Its competing phases and elements may have used any of our builds. Put on one zero, their energies agreed within 0.13 meV per atom in nine of ten, but about one magnetic run in fifty ended in another state."}, "notes": ["The hull is built from a list of measured and predicted phases of these elements, in the same method. Most of those were relaxed by a learned potential and then loosely by DFT, which in a few left the potential's cell as it was.", "The formation energy leaves out zero-point energy, which matters with so much hydrogen, and in our tests those of compounds rich in N–H bonds lay 0.06 to 0.19 eV per atom below their measured enthalpies.", "The cohesive energy is relative to free atoms, and not to free molecules.", "An organic compound can lie far above the hull and still keep, since its bonds change only over high barriers.", "The groups are judged by their atoms' distances, and leave out bonds to metals.", "A label such as C1 counts that element's sites, in the structure's order.", "The formation energy is relative to graphite, H₂ molecules, O₂ molecules and N₂ molecules.", "Our list of phases has no other structure of this formula, so none was compared.", "In a crystal of molecules, the gap in r²SCAN+rVV10 was typically 35 to 45% narrower than by G₀W₀ in our tests."], "structure": {"cell": {"a": 5.061, "b": 8.362, "c": 12.889, "beta": 95.35}, "sites": [["C", "2a", 0.0322, 0, 0.4061], ["C", "2a", 0.0645, 0.419, 0.7657], ["C", "2a", 0.1051, 0.0116, 0.2969], ["C", "2a", 0.1433, 0.9322, 0.5917], ["C", "2a", 0.1603, 0.4875, 0.1912], ["C", "2a", 0.2485, 0.3485, 0.7], ["C", "2a", 0.2434, 0.926, 0.4846], ["C", "2a", 0.3812, 0.6233, 0.0521], ["C", "2a", 0.4246, 0.0903, 0.0276], ["H", "2a", -0.0446, 0.8658, 0.5898], ["H", "2a", 0.0238, 0.6164, 0.564], ["H", "2a", 0.009, 0.4368, 0.1353], ["H", "2a", 0.0614, 0.9285, 0.0948], ["H", "2a", 0.1029, 0.0564, 0.6109], ["H", "2a", 0.099, 0.6046, 0.2171], ["H", "2a", 0.2032, 0.4084, 0.2572], ["H", "2a", 0.1799, 0.6168, 0.014], ["H", "2a", 0.3408, 0.1224, 0.2034], ["H", "2a", 0.393, 0.7568, 0.4009], ["H", "2a", 0.3991, 0.7717, 0.6484], ["H", "2a", 0.4245, 0.9981, 0.4841], ["H", "2a", 0.4131, 0.743, 0.0838], ["H", "2a", 0.4667, 0.3961, 0.1139], ["H", "2a", 0.449, 0.047, 0.8051], ["O", "2a", 0.0889, 0.3852, 0.8682], ["O", "2a", 0.1988, 0.3997, 0.6006], ["O", "2a", 0.2681, 0.9752, 0.0127], ["O", "2a", 0.2925, 0.7637, 0.462], ["O", "2a", 0.3095, 0.1027, 0.2803], ["O", "2a", 0.3308, 0.8728, 0.6708], ["O", "2a", 0.4382, 0.1828, 0.1054], ["O", "2a", 0.4319, 0.2543, 0.7219], ["N", "2a", 0.4081, 0.5073, 0.1393]], "relaxed_in": "r²SCAN+rVV10", "before_relaxation": {"source": "a measured one from the Crystallography Open Database", "space_group": "P2_1", "cell": {"a": 5.223, "b": 8.486, "c": 12.871, "beta": 95.22}, "sites": [["C", "2a", 0.0341, 0, 0.4078], ["C", "2a", 0.0608, 0.4227, 0.7643], ["C", "2a", 0.1017, 0.0125, 0.2974], ["C", "2a", 0.1533, 0.9315, 0.593], ["C", "2a", 0.1704, 0.5008, 0.1903], ["C", "2a", 0.2393, 0.3504, 0.6989], ["C", "2a", 0.2427, 0.9275, 0.4847], ["C", "2a", 0.398, 0.6265, 0.0517], ["C", "2a", 0.4071, 0.0926, 0.0262], ["H", "2a", 0.0002, 0.867, 0.5941], ["H", "2a", 0.012, 0.6044, 0.5673], ["H", "2a", 0.0291, 0.473, 0.1408], ["H", "2a", 0.047, 0.9225, 0.0977], ["H", "2a", 0.1072, 0.0388, 0.6093], ["H", "2a", 0.1381, 0.6017, 0.2202], ["H", "2a", 0.1887, 0.4228, 0.2445], ["H", "2a", 0.2265, 0.6264, 0.0157], ["H", "2a", 0.317, 0.1195, 0.217], ["H", "2a", 0.384, 0.7675, 0.4107], ["H", "2a", 0.397, 0.7885, 0.653], ["H", "2a", 0.4021, 0.9882, 0.4837], ["H", "2a", 0.4302, 0.7305, 0.0813], ["H", "2a", 0.446, 0.4185, 0.1144], ["H", "2a", 0.462, 0.0325, 0.8129], ["O", "2a", 0.0874, 0.3905, 0.868], ["O", "2a", 0.1897, 0.3992, 0.5986], ["O", "2a", 0.2667, 0.9753, 0.0119], ["O", "2a", 0.2901, 0.7677, 0.4606], ["O", "2a", 0.3003, 0.1041, 0.2805], ["O", "2a", 0.3423, 0.8766, 0.6709], ["O", "2a", 0.4065, 0.188, 0.1013], ["O", "2a", 0.415, 0.2586, 0.7212], ["N", "2a", 0.4107, 0.5084, 0.1369]]}}, "values": {"formation_energy_eV_per_atom": -0.583, "energy_above_hull_meV_per_atom": 194, "cohesive_energy_eV_per_atom": 4.58, "band_gap_eV": 3.41, "gap_is_direct": true, "least_direct_gap_eV": 3.41, "density_g_per_cm3": 1.62, "volume_Å3_per_atom": 8.23, "magnetic_order": "none", "covalent_groups_of_non_metals_per_formula_unit": {"C6H8O6": 1, "C3H7NO2": 1}, "dimensions_of_bonding": 0, "is_polar": true, "nearest_neighbours_Å": {"H–O": 0.97, "H–N": 1.02, "C–H": 1.08, "C–O": 1.23}, "neighbours": {"C1 and C7": "1 H at 1.09 to 1.10 Å, 1 O at 1.41 to 1.43 Å and 2 C at 1.49 to 1.53 Å", "C2 and C3": "1 O at 1.32 to 1.35 Å and 2 C at 1.36 to 1.49 Å", "C4": "2 H at 1.09 and 1.10 Å (108° apart), 1 O at 1.42 Å and 1 C at 1.52 Å (O–C–C 113°)", "C5": "3 H (1 at 1.08 and 2 at 1.09 Å) and 1 N at 1.48 Å", "C6 and C9": "2 O at 1.23 to 1.35 Å and 1 C at 1.44 to 1.51 Å", "C8": "2 H at 1.09 Å (108° apart), 1 N at 1.48 Å and 1 C at 1.51 Å (N–C–C 112°)", "H1, H2, H3, H5, H6, H7, H8, H12 and H13": "1 C at 1.08 to 1.10 Å", "H4": "1 O at 1.00 Å, facing 1 O at 1.60 Å (O–H···O 166°)", "H9": "1 O at 1.03 Å, facing 1 O at 1.49 Å (O–H···O 164°)", "H10": "1 O at 0.98 Å, facing 1 O at 1.88 Å (O–H···O 176°)", "H11": "1 O at 0.97 Å, facing 1 O at 2.18 Å (O–H···O 133°)", "H14": "1 N at 1.04 Å, facing 1 O at 1.79 Å (N–H···O 153°)", "H15": "1 N at 1.02 Å, facing 1 O at 2.04 Å (N–H···O 130°)", "O1, O4, O5 and O6": "1 H at 0.97 to 1.03 Å and 1 C at 1.32 to 1.42 Å", "O2": "2 C at 1.35 and 1.43 Å (109° apart)", "O3, O7 and O8": "1 C at 1.23 to 1.26 Å", "N": "2 H at 1.02 and 1.04 Å (108° apart) and 2 C at 1.48 Å (C–N–C 113°)"}, "lowest_mixture_of_other_formulas": [{"formula": "H2O", "space_group": "R-3", "share_of_atoms": 0.455, "formation_energy_eV_per_atom": -1.067, "structure_is_from": "the Materials Project"}, {"formula": "NH4HCO3", "space_group": "Pccn", "share_of_atoms": 0.303, "formation_energy_eV_per_atom": -0.965, "structure_is_from": "the Materials Project"}, {"formula": "C", "share_of_atoms": 0.242}], "energy_above_that_mixture_meV_per_atom": 194}, "measured": ["Measured at an unlisted temperature: a = 5.223 Å, b = 8.486 Å, c = 12.871 Å and β = 95.22° (Kavuru et al., Crystal Growth & Design, 2010; COD 4501793). The relaxed volume is 4.4% smaller. In the measured cell, the relaxed fractional coordinates put every atom but H within 0.17 Å of its measured place, and every H within 0.31 Å. A measured place of H is often rough, above all where it was found with X-rays, which hardly see H and put it too near the atom that it is bonded to."], "notes_on_the_results": {"notes": ["DFT reaches this structure both by itself and after a learned potential has taken the relaxation's first steps. No distortion of lower symmetry was looked for, except any that an order of spins or orbitals brings, so the crystal may be unstable against one.", "The strongest bonds, judged by their lengths, form separate C₆H₈O₆ and C₃H₇O₂N groups, and the shortest contact between those is H–O at 1.49 Å. Between atoms other than H it is O–O at 2.50 Å.", "No moments survive from a start with parallel spins.", "The band gap is direct, at the zone-boundary point k = (0.5, 0, −0.5). Here k is in the reciprocal axes of the conventional cell."]}, "run_times": {"relaxation_and_ground_state": ["The learned potential PET-MAD, first guess at the structure, which DFT may not use (66 atoms): 48 s on 4 vCPUs (AMD EPYC).", "r²SCAN+rVV10 single point, 2 runs (66 atoms, 20 k-points, spin-polarised): 14 to 17 s each on 16 vCPUs (AMD EPYC).", "r²SCAN+rVV10 relaxation, 4 runs (66 atoms): from 13 s (24 k-points, 2 steps) to 52 s (20 k-points, 16 steps) on 16 vCPUs (AMD EPYC), summing to 1.9 min.", "r²SCAN+rVV10 single point with band energies, 2 runs (66 atoms, 24 k-points): 13 s (bands at 5 k-points) and 25 s (bands at 50 k-points) on 16 vCPUs (AMD EPYC).", "Together these used 52 vCPU-minutes."]}}